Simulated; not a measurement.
{"formula": "C16H7CuN9", "space_group": "P-1", "property": "refractive index and optical absorption", "method": {"name": "r²SCAN+rVV10 by independent particles, moved to HSE06's gap, without excitons, local fields, phonons or spin–orbit coupling", "program": "dft", "known_error": "We have no test on magnets, and in our tests on 54 other crystals with direct gaps over 1.2 eV, it missed the refractive index measured below the gap by 3% on average."}, "notes": ["The onsets share the error of HSE06's gap. In our tests on 44 magnetic insulators of 3d metals, HSE06 missed the measured gap, mostly an edge of absorption, by 0.7 eV on average, and was usually too wide.", "Coordinates of k are in the reciprocal axes of the conventional cell.", "The remaining notes are on the crystal's structure and ground state.", "Without a U, the gap in r²SCAN+rVV10 of a compound with moments on an open d shell can be several times too narrow.", "r²SCAN+rVV10 can choose the wrong magnetic order, or give one to a crystal that really has none."], "caution": "Some of these results are doubtful; see the notes after them.", "values": {"refractive_index_at_long_wavelengths": 1.81, "electronic_permittivity": 3.27, "refractive_index_at_589_nm": 1.87, "refractive_index_at_589_nm_by_polarisation": {"at 34° from a": 1.62, "at 54° from c": 1.95, "at 14° from b": 2.02}, "birefringence_at_long_wavelengths": 0.344, "birefringence_at_589_nm": 0.399, "abbe_number": null, "onset_of_direct_absorption_at_1_per_μm_eV": 2.66, "onset_above_band_gap_eV": 0.01, "onset_of_direct_absorption_at_10_per_μm_eV": 4.69, "direct_absorption_at_589_nm_per_μm": 0, "efficiency_of_an_ideal_solar_cell_0.5_μm_thick_by_direct_absorption_percent": 7.1}, "structure": {"cell": {"a": 7.355, "b": 10.702, "c": 11.292, "alpha": 116.51, "beta": 87.98, "gamma": 108.43}, "sites": [["Cu", "2i", 0.0677, 0.1561, 0.2631], ["C", "2i", 0.1245, 0.1843, 0.8789], ["C", "2i", 0.1186, 0.4079, 0.881], ["C", "2i", 0.1572, 0.4842, 0.3725], ["C", "2i", 0.183, 0.3376, 0.9418], ["C", "2i", 0.2147, 0.0408, 0.4394], ["C", "2i", 0.239, 0.6318, 0.4661], ["C", "2i", 0.229, 0.815, 0.903], ["C", "2i", 0.2523, 0.4065, 0.5145], ["C", "2i", 0.2547, 0.2751, 0.52], ["C", "2i", 0.3156, 0.4218, 0.0576], ["C", "2i", 0.3303, 0.6655, 0.5873], ["C", "2i", 0.3139, 0.1118, 0.5652], ["C", "2i", 0.3357, 0.5514, 0.6133], ["C", "2i", 0.39, 0.8188, 0.967], ["C", "2i", 0.3852, 0.8136, 0.0892], ["C", "2i", 0.4403, 0.1662, 0.0924], ["N", "2i", 0.0775, 0.0558, 0.8206], ["N", "2i", 0.0663, 0.464, 0.8281], ["N", "2i", 0.1001, 0.811, 0.8435], ["N", "2i", 0.1649, 0.3745, 0.3961], ["N", "2i", 0.1791, 0.1439, 0.4129], ["N", "2i", 0.3021, 0.1536, 0.1452], ["N", "2i", 0.3362, 0.2588, 0.6145], ["N", "2i", 0.384, 0.8109, 0.1909], ["N", "2i", 0.4274, 0.4927, 0.1527], ["H", "2i", 0.0838, 0.454, 0.2775], ["H", "2i", 0.1711, 0.9253, 0.3676], ["H", "2i", 0.2316, 0.717, 0.4412], ["H", "2i", 0.3709, 0.0728, 0.6235], ["H", "2i", 0.3985, 0.7801, 0.6608], ["H", "2i", 0.4048, 0.5721, 0.7064], ["H", "2i", 0.4146, 0.344, 0.7038]], "relaxed_in": "r²SCAN+rVV10", "starting_structure": "a measured one from the Crystallography Open Database"}, "ground_state": {"method": "r²SCAN+rVV10", "program": "dft", "energy_above_hull_meV_per_atom": 340, "magnetic_order": "ferromagnetic", "kind_of_order_is_decided_in_this_method": false}, "notes_on_the_results": {"notes": ["Every transition is moved up by 1.64 eV, which makes the least direct gap 2.66 eV, as in HSE06. That is also its band gap, to within 0.02 eV.", "The transition across r²SCAN+rVV10's least direct gap, at the zone-boundary point k = (0, 0.5, −0.5), is weak: its Kane energy 2|p|²/m is 0.07 eV, as a mean over polarisations. That is summed over the 2 transitions within about 0.03 eV of the lowest. The first transition at that point whose mean Kane energy is 1 eV or more lies 2.11 eV higher.", "Some polarisation reaches 1 per μm at 2.66 eV, but from 3.37 to 3.81 eV none does, and only at 4.56 eV do they all. The first polarisation lies nearly perpendicular to the ac plane and the last at 29° from a, 72° apart. In between, the strongest absorption falls back to 0.00 per μm, at 3.72 eV.", "Up to 10 eV, the mean ε₂, smoothed by 0.1 eV, has peaks of 0.48 at 2.8 eV, 3.5 at 4.9 eV, 6.6 at 7.4 eV and 3.7 at 9.2 eV.", "The mean index rises by 0.0955 from 656 to 486 nm, for an Abbe number of 9.1, which doesn't count, since the crystal absorbs at or near those wavelengths.", "Sunlight (AM1.5G) offers 4.5 mA/cm² above the band gap of 2.65 eV, of which a film 500 nm thick on a mirror, with no reflection at its front, absorbs 3.3. With only the radiative loss of a perfect absorber with that gap, a film's efficiency would be 7.1%. That is as uncertain as the absorption near the edge.", "The shift exceeds the gap that it corrects, so the strength of the absorption near the edge is uncertain. Where that absorption is strong, the index is uncertain too, even at long wavelengths. In a magnet one shift for all transitions is crude, and those within an ion's own shell, which colour many such crystals, are missing. Local fields would lower the index and the absorption most for light polarised perpendicular to its chains.", "A weaker band lies below the main absorption, and the onset at 1 per μm may be either's.", "The remaining notes are on the crystal's structure and ground state.", "Its volume ends 7% smaller than in the measured structure from which it began. The calculation leaves out thermal and zero-point expansion.", "The magnetic order is undecided, since the lowest states are too close to rank with confidence."]}, "run_times": {"this_property": ["HSE06 single point with band energies (66 atoms, 12 k-points, bands at 7 k-points, spin-polarised): 82 s on 32 vCPUs (AMD EPYC).", "r²SCAN+rVV10 single point with independent-particle optics (66 atoms, 60 k-points, 308 bands, k·p interpolation between the k-points, spin-polarised): 4.0 min on 16 vCPUs (AMD EPYC).", "r²SCAN+rVV10 single point with independent-particle optics (66 atoms, 60 k-points, 1 k-point for the optics, 81 empty bands, spin-polarised): 2.5 min on 16 vCPUs (AMD EPYC).", "Together these used 2.5 vCPU-hours."]}}